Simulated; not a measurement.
{"formula": "Mg2MnAu8", "space_group": "C2/m", "property": "magnetic ground state among collinear orders", "method": {"name": "r²SCAN", "program": "dft", "known_error": "On metals of V to Ni other than oxides and halides in our tests, it told rightly whether a magnet has a net moment or is an antiferromagnet in 82 of 96, made strong magnets' net moments 14% too large on average, and gave moments to 13 of 22 that have no magnetic order. Its competing phases and elements may have used any of our builds. Put on one zero, their energies agreed within 0.13 meV per atom in nine of ten, but about one magnetic run in fifty ended in another state."}, "notes": ["The moments are spins alone, and a site's is that within a sphere whose radius is about 0.4 of its atom's shortest bond.", "The values with spin–orbit coupling rest on a further run, with no atom moved and the spins started along c. All the others leave it out.", "The polarisation is averaged over about 0.1 eV.", "Moments that are too large can reverse the polarisation's sign, as they do in iron.", "In our tests r²SCAN made most magnetic metals' net moments too large, a few by over half. A weak moment can be several times too large, and even a large one may not be real."], "caution": "Some of these results are doubtful; see the notes after them.", "values": {"magnetic_order": "ferromagnetic", "kind_of_order_is_decided_in_this_method": false, "net_moment_μB_per_formula_unit": 4.49, "magnetisation_T": 0.28, "site_moments_μB": {"Mn": 4.33}, "spin_polarisation_at_fermi_level_percent": 2, "with_spin_orbit": {"sizes_of_spin_moments_μB": {"Mn": 4.31}, "net_spin_moment_μB_per_formula_unit": 4.42}, "without_it_on_the_same_k_points": {"sizes_of_spin_moments_μB": {"Mn": 4.32}, "net_spin_moment_μB_per_formula_unit": 4.45}, "list_of_orders": [{"order": "parallel spins", "energy_meV_per_magnetic_atom": 0}, {"order": "spins opposed in none of the Mn–Mn pairs at 4.11 Å, none at 6.57 Å and all at 7.62 Å", "energy_meV_per_magnetic_atom": 5.2}, {"order": "spins opposed in all of the Mn–Mn pairs at 4.11 Å, all at 6.57 Å and half at 7.62 Å", "energy_meV_per_magnetic_atom": 15.0}, {"order": "spins opposed in none of the Mn–Mn pairs at 4.11 Å, all at 6.57 Å and none at 7.62 Å", "energy_meV_per_magnetic_atom": 15.5}]}, "structure": {"cell": {"a": 14.681, "b": 4.109, "c": 6.571, "beta": 107.03}, "sites": [["Mg", "4i", 0.2792, 0, 0.3467], ["Mn", "2a", 0, 0, 0], ["Au", "4i", 0.099, 0, 0.4477], ["Au", "4i", 0.1773, 0, 0.9086], ["Au", "4i", 0.3582, 0, 0.8098], ["Au", "4i", 0.4592, 0, 0.2693]], "relaxed_in": "r²SCAN", "starting_structure": "a calculated one from the Alexandria database"}, "ground_state": {"method": "r²SCAN", "program": "dft", "energy_above_hull_meV_per_atom": 31}, "notes_on_the_results": {"notes": ["By their coarse meshes of k-points, the list's energies can be several meV off.", "The crystal's relaxation began in space group Immm with 11 atoms in the primitive cell, and didn't keep that symmetry.", "The magnetic order is undecided, since the lowest states are too close to rank with confidence. One of them has opposed spins and no net moment, and the values are for another.", "This is the lowest state found from 19 collinear starts. The list's distances and energies, per Mn, are from rougher runs with fewer k-points, on one structure close to the final one. The list leaves out further states, from +20 up.", "Parallel spins gain 324 meV per Mn by a distortion that changes the crystal's symmetry, to which an opposed order led."]}}